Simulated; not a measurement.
{"conductor": "CoSi (B20)", "space_group": "P2_13 (198)", "shape": "a free-standing (100) film with both faces ending in Co and Si that, as cut, lies 0.87 Å above the next layer, of Co and Si", "atoms_in_the_bare_cut's_repeat": "Co16Si16", "cover_on_the_upper_face": "H", "nominal_thickness_nm_at_r²SCAN's_lattice": 1.75, "series": ["The (100) films of CoSi (B20) with both faces ending in Co and Si that, as cut, lies 0.87 Å above the next layer, of Co and Si, with H on the upper face", "Covers on the 1.75 nm (100) film of CoSi (B20) with both faces ending in Co and Si that, as cut, lies 0.87 Å above the next layer, of Co and Si"], "about": "The ballistic conductance counts the channels that are open along the current, with the atoms at rest. It's the most that this perfect periodic structure could pass, with ideal contacts, and isn't a resistivity: a real line conducts far less once it's longer than a mean free path, and roughness can scatter its surface's states most.", "method": "Plane-wave PAW DFT in VASP, in r²SCAN, PBEsol and RPBE, at 450 eV, with the datasets H, Si and Co, about 13 Å of vacuum and no dipole correction. The structure is r²SCAN's, and in PBEsol and RPBE it's scaled evenly to that method's own bulk volume, without being relaxed again. The self-consistent run, which gives the work function, has a Gaussian smearing of 0.06 eV, and k-points that span 60 Å or more. In its fixed potential we took the bands and their slopes at 392 k-points in r²SCAN. Our own script then continued each level linearly across its cell of that mesh, found the chemical potential at 300 K, and averaged the number of open channels over the electrons' energies. The bulk's values are calculated likewise, along the same direction. The nominal thickness is that of a layer that holds the conductor's atoms at the bulk's mean volume for an atom. The adsorption energy is over the bare film and half of a molecule of H2, at 0 K and with no zero-point energy, so a negative one binds. 1 fΩ m² is 10⁻¹⁵ Ω m², and one quantum is 77.5 µS.", "structure_found_by": "It's a flat cut through the crystal. It keeps r²SCAN's bulk lattice along its plane, in the shortest repeat. PBEsol relaxed all its atoms, both as cut and from a shaken start with no symmetry. The shaken one ended no lower, to within 9 meV, so r²SCAN then relaxed the other. Longer repeats and other packings weren't searched, so it needn't be the lowest form, and a real film might reconstruct or break up. One H atom in each repeat was then set on the upper face at 6 places in turn, and the whole film was shaken and relaxed in PBEsol. Those ended up to 0.31 eV apart, and r²SCAN relaxed the lowest, in any symmetry that it nearly had and that cost it no energy. It did the same for the next that was over 0.02 eV higher, and this is the lower of the two. Other coverages, other orders and starts beneath the face weren't tried. The cover has one atom in each repeat of the bare film, or 5.2 per nm². It's perfectly ordered, so it changes the bands but scatters nothing. Its atoms lie 4.4 Å apart, in rows that are 4.4 Å apart and run at 0° to [010] and 90° to [001]. r²SCAN's relaxation has 0.1 eV of smearing, and k-points that span 40 Å or more. With those it also tried a start with parallel moments and one with mixed signs. The cell is 0.211 eV lower with moments, so it was relaxed again with them, and the other methods start from those. Each method's final run also started from larger moments, whose state is taken, with no further relaxation, if it's over 3 meV lower. Another magnetic order may be lower still. The bare film, with which it's compared, is magnetic.", "tests": "Our sums gave free electrons' exact conductance within 1% in one, two and three dimensions, but they can miscount at a node or a small gap, usually upwards, unless the mesh there is very fine. Several metals' bulk conductances are within about 1% of those that a second code, our DFT code, gave by another method, and CoSi's and CuAl2's within 3%. A finer mesh moved most tested bulks' by at most about 1%. In seven films, of Cu, Ru, Mo, NiAl, MoP, CoSi and NbAs, a cutoff of 600 eV, 5 Å more vacuum, denser k-points or a finer mesh for the bands moved r²SCAN's conductance by at most 1.1%, its excess energy by 0.4% and its work function by 0.03 eV (0.7%). ", "lab_check": "The conductance hasn't been checked against measurements. The work functions missed our check, on 24 clean faces of ten elements, in films of 1.5 nm or more, against Derry, Kern and Worth's recommended values (as arXiv:1902.07811 quotes them). On average r²SCAN's were 0.28 eV (5.9%) off, PBEsol's 0.20 eV (4.2%) and RPBE's 0.41 eV (8.7%), mostly too low, where our mark was 5%. Their changes between faces were 38 to 43% off, against a mark of 35%, though about 89% had the right sign.", "doubts": ["Some of these results are doubtful; see the notes after them."], "results": {"r²SCAN": {"ballistic_conductance_along": {"[010]": {"in_quanta_of_2e2_over_h_per_nm_of_width": 4.08, "per_area_of_the_cross_section_per_fOhm_m2": 0.18, "the_bulk's_per_fOhm_m2": 0.0657, "over_the_bulk's": 2.75, "over_the_bare_film's": 0.925, "quanta_with_the_chemical_potential_shifted_by_eV": {"-0.2": 5.1, "-0.1": 4.03, "+0.1": 4.31, "+0.2": 4.43}, "percent_in_the_up_spin": 63, "conductivity_over_the_bulk's_if_all_states_had_one_lifetime": 3.39}, "[001]": {"in_quanta_of_2e2_over_h_per_nm_of_width": 2.93, "per_area_of_the_cross_section_per_fOhm_m2": 0.13, "the_bulk's_per_fOhm_m2": 0.0657, "over_the_bulk's": 1.97, "over_the_bare_film's": 0.902, "quanta_with_the_chemical_potential_shifted_by_eV": {"-0.2": 4.04, "-0.1": 3.27, "+0.1": 3.22, "+0.2": 3.83}, "percent_in_the_up_spin": 57, "conductivity_over_the_bulk's_if_all_states_had_one_lifetime": 2.24}}, "density_of_states_at_the_chemical_potential_per_eV_and_atom_of_the_conductor": 0.244, "the_bulk's_density_of_states": 0.141, "mean_of_the_two_faces'_work_functions_eV": 4.48, "adsorption_energy_eV_per_atom": -0.34, "moments_in_the_atoms'_spheres_muB": {"least": -0.18, "most": 1.16, "sum": 3.27}}, "PBEsol": {"lengths_scaled_by": 1.0007, "ballistic_conductance_along": {"[010]": {"in_quanta_of_2e2_over_h_per_nm_of_width": 4.97, "per_area_of_the_cross_section_per_fOhm_m2": 0.219, "the_bulk's_per_fOhm_m2": 0.0757, "over_the_bulk's": 2.9, "over_the_bare_film's": 0.873, "quanta_with_the_chemical_potential_shifted_by_eV": {"-0.2": 5.96, "-0.1": 4.61, "+0.1": 4.44, "+0.2": 4.71}, "percent_in_the_up_spin": 48, "conductivity_over_the_bulk's_if_all_states_had_one_lifetime": 2.34}, "[001]": {"in_quanta_of_2e2_over_h_per_nm_of_width": 3.92, "per_area_of_the_cross_section_per_fOhm_m2": 0.173, "the_bulk's_per_fOhm_m2": 0.0757, "over_the_bulk's": 2.29, "over_the_bare_film's": 0.877, "quanta_with_the_chemical_potential_shifted_by_eV": {"-0.2": 5.43, "-0.1": 4.03, "+0.1": 4.07, "+0.2": 3.79}, "percent_in_the_up_spin": 44, "conductivity_over_the_bulk's_if_all_states_had_one_lifetime": 1.57}}, "density_of_states_at_the_chemical_potential_per_eV_and_atom_of_the_conductor": 0.477, "the_bulk's_density_of_states": 0.159, "mean_of_the_two_faces'_work_functions_eV": 4.68, "adsorption_energy_eV_per_atom": -0.3, "moments_in_the_atoms'_spheres_muB": {"least": -0.04, "most": 0.52, "sum": 0.47}}, "RPBE": {"lengths_scaled_by": 1.0161, "ballistic_conductance_along": {"[010]": {"in_quanta_of_2e2_over_h_per_nm_of_width": 4.39, "per_area_of_the_cross_section_per_fOhm_m2": 0.191, "the_bulk's_per_fOhm_m2": 0.0754, "over_the_bulk's": 2.53, "over_the_bare_film's": 0.867, "quanta_with_the_chemical_potential_shifted_by_eV": {"-0.2": 6.13, "-0.1": 4.8, "+0.1": 4.74, "+0.2": 4.8}, "percent_in_the_up_spin": 57, "conductivity_over_the_bulk's_if_all_states_had_one_lifetime": 2.14}, "[001]": {"in_quanta_of_2e2_over_h_per_nm_of_width": 3.53, "per_area_of_the_cross_section_per_fOhm_m2": 0.153, "the_bulk's_per_fOhm_m2": 0.0754, "over_the_bulk's": 2.04, "over_the_bare_film's": 0.852, "quanta_with_the_chemical_potential_shifted_by_eV": {"-0.2": 5.36, "-0.1": 3.98, "+0.1": 4.22, "+0.2": 4.12}, "percent_in_the_up_spin": 55, "conductivity_over_the_bulk's_if_all_states_had_one_lifetime": 1.48}}, "density_of_states_at_the_chemical_potential_per_eV_and_atom_of_the_conductor": 0.458, "the_bulk's_density_of_states": 0.172, "mean_of_the_two_faces'_work_functions_eV": 4.47, "adsorption_energy_eV_per_atom": -0.08, "moments_in_the_atoms'_spheres_muB": {"least": -0.06, "most": 0.8, "sum": 1.27}}, "PBEsol+SOC": {"no_result": "It's magnetic in PBEsol, and we added spin–orbit coupling only where there are no moments."}}, "agreement_on_the_conductance_per_area": {"[010]": {"range_across_methods_as_percent_of_their_mean": 20, "it_is": "above the bulk's in every method"}, "[001]": {"range_across_methods_as_percent_of_their_mean": 29, "it_is": "above the bulk's in every method"}}, "inside_the_film": {"about": "In r²SCAN. The shares of the conductance along [010] weigh each state by its projections on the atoms' spheres, which favour d orbitals.", "layers": 32, "spacings_of_the_top_layers_in_the_bulk_and_here_A": [[0.047, 0.046], [0.821, 0.711], [0.047, 0.187]], "the_cover": {"atoms_per_nm2": 5.2, "height_over_the_conductor's_highest_atom_A": 1.12, "bonds_within_1.25_times_its_shortest_A": {"Si": [1.66], "Co": [1.68]}, "percent_of_the_conductance": 0.1}, "percent_of_the_conductance_by_layer_from_the_top": [["Co", 4.6], ["Si", 0.6], ["Si", 1.3], ["Co", 8.7], ["Co", 6.5], ["Si", 0.3], ["Si", 0.4], ["Co", 8.0], ["Co", 6.3], ["Si", 0.4], ["Si", 0.3], ["Co", 4.2], ["Co", 3.2], ["Si", 0.2], ["Si", 0.1], ["Co", 3.3], ["Co", 2.9], ["Si", 0.2], ["Si", 0.2], ["Co", 3.1], ["Co", 4.7], ["Si", 0.3], ["Si", 0.3], ["Co", 6.1], ["Co", 6.4], ["Si", 0.5], ["Si", 0.4], ["Co", 5.9], ["Co", 11.2], ["Si", 1.4], ["Si", 1.3], ["Co", 6.5]]}, "structure_in_r²SCAN": {"repeat_A": [[4.3833, 0.0, 0.0], [0.0, 4.3833, 0.0]], "currents'_directions": {"[010]": [1.0, 0.0, 0.0], "[001]": [0.0, 1.0, 0.0]}, "atoms_A": [["Co", 5.9, 3.805, 7.585], ["Si", 5.069, 5.988, 7.56], ["Si", 3.705, 3.734, 8.166], ["Co", 7.223, 5.972, 8.438], ["Co", 4.981, 5.035, 9.702], ["Si", 5.869, 2.89, 9.717], ["Si", 7.232, 5.065, 10.533], ["Co", 3.745, 2.826, 10.592], ["Co", 5.903, 3.751, 11.866], ["Si", 5.038, 5.893, 11.934], ["Si", 3.663, 3.704, 12.741], ["Co", 7.18, 5.943, 12.784], ["Co", 4.989, 5.028, 14.067], ["Si", 5.86, 2.884, 14.116], ["Si", 7.228, 5.078, 14.935], ["Co", 3.713, 2.84, 14.979], ["Co", 5.903, 3.757, 16.259], ["Si", 5.036, 5.901, 16.307], ["Si", 3.667, 3.711, 17.126], ["Co", 7.181, 5.949, 17.172], ["Co", 4.988, 5.037, 18.453], ["Si", 5.853, 2.89, 18.498], ["Si", 7.228, 5.086, 19.313], ["Co", 3.708, 2.842, 19.364], ["Co", 5.918, 3.768, 20.641], ["Si", 5.036, 5.912, 20.702], ["Si", 3.668, 3.701, 21.504], ["Co", 7.173, 5.949, 21.582], ["Co", 4.996, 5.008, 22.803], ["Si", 5.848, 2.887, 22.99], ["Si", 7.216, 4.987, 23.701], ["Co", 3.68, 2.807, 23.747], ["H", 2.961, 1.784, 24.864]], "their_moments_muB": [0.84, -0.03, -0.01, 0.24, 0.44, -0.01, -0.01, 0.27, 0.06, 0.0, 0.0, -0.17, -0.03, 0.0, 0.0, 0.02, 0.03, 0.0, 0.0, -0.02, -0.08, 0.0, 0.0, -0.08, 0.16, -0.01, 0.0, 0.28, 0.32, -0.01, -0.01, 1.16, 0.0]}, "notes_on_the_results": {"doubts": ["It has moments in r²SCAN, unlike the bulk in these runs. r²SCAN tends to overestimate a metal's moments, so they may be too large or spurious.", "The methods differ by over half on the largest moment, which is part of their spread."]}, "run_times": ["r²SCAN relaxation of a bulk crystal, in VASP, 2 runs (8 atoms): 38 to 70 s each on 16 vCPUs (AMD EPYC).", "r²SCAN bands of a bulk crystal, in VASP (8 atoms): 986 s on 32 vCPUs (Intel Xeon).", "PBEsol relaxation of a bulk crystal, in VASP, 2 runs (8 atoms): 15 to 37 s each on 16 vCPUs (AMD EPYC).", "PBEsol bands of a bulk crystal, in VASP (8 atoms): 560 s on 32 vCPUs (AMD EPYC).", "RPBE relaxation of a bulk crystal, in VASP, 2 runs (8 atoms): 25 to 71 s each on 16 vCPUs (AMD EPYC).", "RPBE bands of a bulk crystal, in VASP (8 atoms): 476 s on 32 vCPUs (Intel Xeon).", "PBEsol bands with spin–orbit coupling of a bulk crystal, in VASP (8 atoms): 2,521 s on 32 vCPUs (AMD EPYC).", "PBEsol relaxation of a film, in VASP, 10 runs (32 to 33 atoms): 402 to 2,658 s each on 32 vCPUs (AMD EPYC, Intel Xeon).", "r²SCAN relaxation of a film, in VASP, 6 runs (32 to 33 atoms): 1,250 to 4,766 s each on 32 vCPUs (AMD EPYC, Intel Xeon).", "r²SCAN single point of a film, in VASP, 10 runs (32 to 33 atoms): 1,944 to 10,622 s each on 32 vCPUs (AMD EPYC, Intel Xeon).", "r²SCAN relaxation of a film, in VASP, which ended unfinished, 5 runs (32 to 33 atoms): 3,300 to 11,320 s each on 32 vCPUs (AMD EPYC, Intel Xeon).", "r²SCAN bands of a film, in VASP, 2 runs (32 to 33 atoms): 10,543 to 15,891 s each on 32 vCPUs (AMD EPYC, Intel Xeon).", "r²SCAN single point of a bulk crystal, in VASP (8 atoms): 175 s on 16 vCPUs (AMD EPYC).", "PBEsol bands of a film, in VASP, 2 runs (32 to 33 atoms): 4,867 to 7,020 s each on 32 vCPUs (AMD EPYC).", "PBEsol single point of a film, in VASP, 3 runs (32 to 33 atoms): 775 to 2,776 s each on 32 vCPUs (AMD EPYC, Intel Xeon).", "PBEsol single point of a bulk crystal, in VASP (8 atoms): 135 s on 16 vCPUs (Intel Xeon).", "RPBE bands of a film, in VASP, 2 runs (32 to 33 atoms): 4,086 to 10,037 s each on 32 vCPUs (AMD EPYC).", "RPBE single point of a film, in VASP, 3 runs (32 to 33 atoms): 1,781 to 5,588 s each on 32 vCPUs (AMD EPYC).", "RPBE single point of a bulk crystal, in VASP (8 atoms): 84 s on 16 vCPUs (AMD EPYC).", "PBEsol bands with spin–orbit coupling of a film, in VASP (32 atoms): 7,100 s on 32 vCPUs (AMD EPYC).", "PBEsol relaxation of a film, in VASP, which ended unfinished (33 atoms): 3,327 s on 32 vCPUs (AMD EPYC).", "r²SCAN relaxation of a molecule, in VASP, 2 runs (2 atoms): 26 to 31 s each on 16 vCPUs (AMD EPYC).", "r²SCAN single point of a molecule, in VASP (2 atoms): 12 s on 16 vCPUs (AMD EPYC).", "PBEsol relaxation of a molecule, in VASP, 2 runs (2 atoms): 6 to 11 s each on 16 vCPUs (AMD EPYC, Intel Xeon).", "PBEsol single point of a molecule, in VASP (2 atoms): 7 s on 16 vCPUs (AMD EPYC).", "RPBE relaxation of a molecule, in VASP, 2 runs (2 atoms): 6 to 25 s each on 16 vCPUs (AMD EPYC).", "RPBE single point of a molecule, in VASP (2 atoms): 8 s on 16 vCPUs (AMD EPYC)."]}